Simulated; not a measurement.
{"formula": "RhPd2Au", "space_group": "R-3m", "property": "band gap", "method": {"name": "HSE06, without phonons or spin–orbit coupling", "program": "dft", "known_error": "In our tests HSE06 closed several narrow gaps, of up to 0.3 eV, and an optical one of 0.75 eV. A zero can also be false where the real crystal has a lower symmetry."}, "notes": ["The remaining notes are on the crystal's structure and ground state.", "The magnetic orders were compared without spin–orbit coupling, which is strong on Rh, and can change which is lowest.", "r²SCAN can give a metal moments that are too large, or that the real one lacks, and can choose the wrong order."], "structure": {"cell": {"a": 2.795, "c": 27.338}, "sites": [["Rh", "3a", 0, 0, 0], ["Pd", "6c", 0, 0, 0.2532], ["Au", "3b", 0, 0, 0.5]], "relaxed_in": "r²SCAN", "starting_structure": "a calculated one from the Alexandria database"}, "values": {"band_gap_eV": 0.0}, "ground_state": {"method": "r²SCAN", "program": "dft", "energy_above_hull_meV_per_atom": 86, "band_gap_eV": 0.0, "band_gap_with_spin_orbit_eV": 0.0, "magnetic_order": "ferromagnetic"}, "notes_on_the_results": {"notes": ["Neither spin has a gap at the Fermi level in HSE06."]}, "run_times": {"this_property": ["HSE06 single point with band energies (4 atoms, 256 k-points, bands at 6 k-points, spin-polarised): 24 s on 16 vCPUs (AMD EPYC).", "HSE06 single point (4 atoms, 256 k-points, spin-polarised): 15 s on 16 vCPUs (AMD EPYC).", "Together these used 10 vCPU-minutes."]}}